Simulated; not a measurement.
{"formula": "SnS", "space_group": "Pnma", "property": "relaxed structure and ground state", "method": {"name": "PBE+D3", "program": "dft", "in_general": "The crystal is relaxed with density functional theory in a plane-wave PAW code, using PBE+D3, with spin. That is PBE, a GGA functional, with the D3(BJ) correction for dispersion forces. DFT starts from a learned potential's guess (PET-MAD or PET-OMat) where that lies near the starting structure, and from the starting structure too where the guess goes far. A few collinear magnetic orders are tried wherever a moment survives, and the relaxation keeps the starting symmetry unless such an order lowers it. All this is at 0 K, for perfectly ordered crystals, without zero-point energy, spin–orbit coupling or a Hubbard U."}, "values": {"volume_Å3_per_atom": 23.76, "density_g_per_cm3": 5.27, "formation_energy_eV_per_atom": -0.525, "band_gap_eV": 0.66, "least_direct_gap_eV": 0.76, "magnetic_order": "none"}, "structure": {"cell": {"a": 11.148, "b": 3.999, "c": 4.264}, "sites": [["Sn", "4c", 0.1183, 0.25, 0.1127], ["S", "4c", 0.353, 0.25, 0.0252]], "relaxed_in": "PBE+D3", "starting_structure": "a measured one from the Crystallography Open Database", "before_relaxation": {"space_group": "Pnma", "cell": {"a": 11.2, "b": 3.987, "c": 4.334}, "sites": [["Sn", "4c", 0.1194, 0.25, 0.1198], ["S", "4c", 0.3508, 0.25, 0.0207]]}}, "measured": ["Measured at an unlisted temperature: a = 11.200 Å, b = 3.987 Å and c = 4.334 Å (Zeitschrift für Kristallographie 148, 295, 1978; COD 8104281). The relaxed volume is 1.8% smaller. In the measured cell, the relaxed fractional coordinates put every atom within 0.04 Å of its measured place."], "notes_on_the_results": {"notes": ["Relaxed SnS: space group Pnma, 8 atoms in the primitive cell, 23.76 Å³ per atom, 5.27 g/cm³", "Neighbours: Sn has 6 S (3 at 2.64 to 2.68 and 3 at 3.22 to 3.34 Å) [SnS₃ trigonal pyramid]. S has 6 Sn (3 at 2.64 to 2.68 and 3 at 3.22 to 3.34 Å). The shortest Sn–Sn distance is 3.45 Å.", "The strongest bonds, judged by their lengths, form layers, and the shortest contact between those is Sn–S at 3.34 Å.", "Formation energy: −0.525 eV per atom, from white Sn (space group I4_1/amd; PBE+D3 puts this form 49 meV per atom lower than grey Sn) and orthorhombic S₈ (space group Fddd).", "Magnetism: no moments survive from a start with parallel spins.", "Band gap (PBE+D3): 0.66 eV, indirect, from a point near k = (0, 0, 0.43) to a point near k = (0, 0.32, 0). The least direct gap is 0.76 eV, at a point near k = (0, 0.31, 0). Here k is in the reciprocal axes of the conventional cell."]}, "run_times": {"this_calculation": ["PBE+D3 single point (8 atoms, 50 k-points, spin-polarised): 12 s on 4 vCPUs (AMD EPYC).", "PBE+D3 relaxation, 3 runs (8 atoms): from 27 s (50 k-points, 10 steps) to 59 s (200 k-points, 8 steps) on 4 vCPUs (Intel Xeon), summing to 1.9 min.", "PBE+D3 single point with band energies, 4 runs (8 atoms, 120 k-points): from 5 s (bands at 3 k-points) to 18 s (bands at 145 k-points) on 4 vCPUs (Intel Xeon), summing to 36 s.", "s-dftd3, D3 dispersion energies at several volumes (8 atoms): 1 s on 4 vCPUs (AMD EPYC).", "Together these used 11 vCPU-minutes."]}}